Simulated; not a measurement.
{"formula": "KMgInAs2", "space_group": "C2/m", "property": "band gap", "method": {"name": "HSE06, without phonons or spin–orbit coupling, but for the values that name the coupling", "program": "dft", "known_error": "In our tests on 150 semiconductors to which it gave 1 to 4 eV, HSE06 missed the measured gap by 0.3 eV on average, and was up to about 1 eV too narrow in ionic ones."}, "notes": ["In our tests on 16 gaps under 4 eV, HSE06 with the coupling was 0.2 eV narrower than measured on average, and it can be 1 eV narrower in an ionic crystal.", "Coordinates of k are in the reciprocal axes of the conventional cell."], "caution": "The crystal's structure or ground state is in some doubt; see the notes after the results.", "structure": {"cell": {"a": 13.924, "b": 4.378, "c": 9.708, "beta": 98.33}, "sites": [["K", "4i", 0.1514, 0, 0.1618], ["Mg", "4i", 0.1816, 0, 0.5705], ["In", "4i", 0.4471, 0, 0.3085], ["As", "4i", 0.1271, 0, 0.8209], ["As", "4i", 0.3712, 0, 0.5683]], "relaxed_in": "r²SCAN+rVV10", "starting_structure": "a calculated one from the Alexandria database"}, "values": {"band_gap_eV": 1.29, "gap_type": "direct", "valence_top_at": "Γ", "conduction_bottom_at": "Γ", "least_direct_gap_eV": 1.29, "band_gap_with_spin_orbit_eV": 1.22}, "ground_state": {"method": "r²SCAN+rVV10", "program": "dft", "energy_above_hull_meV_per_atom": 72, "band_gap_eV": 0.98, "magnetic_order": "none"}, "notes_on_the_results": {"notes": ["The valence bands are as high at a point near k = (0, 0.08, 0), to within 0.01 eV.", "The gap with spin–orbit coupling is HSE06's, less the 0.07 eV that the coupling takes from the gap in r²SCAN on this structure.", "The remaining notes are on the crystal's structure and ground state.", "The crystal lies 72 meV per atom above another structure of this formula, one from our own calculations in space group P2/m."]}, "run_times": {"this_property": ["HSE06 single point with band energies (10 atoms, 60 k-points, bands at 5 k-points): 41 s on 16 vCPUs (Intel Xeon).", "r²SCAN single point, 2 runs (10 atoms): 13 s (36 k-points) and 29 s (144 k-points) on 4 vCPUs (Intel Xeon).", "r²SCAN single point with band energies (10 atoms, 36 k-points, bands at 85 k-points): 9 s on 16 vCPUs (Intel Xeon).", "r²SCAN single point with band energies, 4 runs (10 atoms, 36 k-points): from 19 s (bands at 15 k-points) to 25 s (bands at 31 k-points) on 4 vCPUs (Intel Xeon), summing to 86 s.", "r²SCAN+SOC single point with band energies (10 atoms, 36 k-points, with a search for the band edges over many further k-points): 20 s on 16 vCPUs (Intel Xeon).", "Together these used 27 vCPU-minutes.", "Of these, the runs added for a study of the band edges with spin–orbit coupling (methods run: r²SCAN, r²SCAN+SOC) used 16 vCPU-minutes.", "A calculation may also rest on runs that weren't added for it."]}}